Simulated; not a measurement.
{"formula": "InSbSe3", "space_group": "Cmc2_1", "property": "band gap", "method": {"name": "HSE06, without phonons or spin–orbit coupling, but for the values that name the coupling", "program": "dft"}, "notes": ["HSE06's band edges were sought on its k-mesh, at points where the ground state's bands lie at or near their edges, and where its own levels pointed to a narrower gap. So a place that symmetry doesn't fix is usually taken from those bands, and is only rough.", "The change that spin–orbit coupling makes to the gap is from HSE06 made self-consistent with it.", "In our tests on 16 gaps under 4 eV, HSE06 with the coupling was 0.2 eV narrower than measured on average, and it can be 1 eV narrower in an ionic crystal.", "Coordinates of k are in the reciprocal axes of the conventional cell."], "caution": "The crystal's structure or ground state is in some doubt; see the notes after the results.", "values": {"band_gap_eV": 0.67, "gap_type": "indirect", "valence_top_at": "near k = (0.2, 1, 0)", "conduction_bottom_at": "near k = (0, 0.33, 0)", "least_direct_gap_eV": 1.41, "least_direct_gap_at": "near k = (0.13, 0, 0)", "band_gap_with_spin_orbit_eV": 0.58, "least_direct_gap_with_spin_orbit_eV": 1.33}, "measured": ["Measured on InSbSe3 (α, orthorhombic): band gap 1.1 eV.", "Measured on InSbSe3 (Pnma): band gap 0.92 eV (optical measurement)."], "structure": {"cell": {"a": 3.953, "b": 19.818, "c": 6.822}, "sites": [["In", "4a", 0, 0.1587, 0], ["Sb", "4a", 0, 0.3515, 0.0042], ["Se", "4a", 0, 0.0749, 0.6716], ["Se", "4a", 0, 0.2541, 0.3499], ["Se", "4a", 0, 0.4169, 0.6603]], "relaxed_in": "r²SCAN+rVV10", "starting_structure": "a calculated one from the Alexandria database"}, "ground_state": {"method": "r²SCAN+rVV10", "program": "dft", "energy_above_hull_meV_per_atom": 22, "band_gap_eV": 0.45, "band_gap_with_spin_orbit_eV": 0.37, "magnetic_order": "none"}, "notes_on_the_results": {"notes": ["The remaining notes are on the crystal's structure and ground state.", "The crystal lies 22 meV per atom above another structure of this formula, one from the Materials Project in space group Pnma."], "on_the_method": {"known_error": "In our tests on 27 semiconductors to which it gave under 1 eV, HSE06 missed the measured gap by 0.2 eV on average."}}, "run_times": {"this_property": ["HSE06 single point with band energies, 2 runs (10 atoms, bands at 3 k-points): 19 s (36 k-points) and 58 s (80 k-points) on 16 vCPUs (AMD EPYC).", "HSE06+SOC single point with band energies (10 atoms, 36 k-points, bands at 3 k-points): 2.4 min on 32 vCPUs (AMD EPYC).", "Together these used 96 vCPU-minutes."]}}